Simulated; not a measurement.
{"formula": "CaMg2Se3", "space_group": "Immm", "property": "relaxed structure and formation energy", "method": {"name": "r²SCAN", "program": "dft", "known_error": "On compounds other than oxides and halides in our tests, it missed measured formation enthalpies by 0.06 eV per atom and volumes by 1.6% on average. Its competing phases and elements may have used any of our builds. Put on one zero, their energies agreed within 0.13 meV per atom in nine of ten, but about one magnetic run in fifty ended in another state."}, "notes": ["A learned potential took the relaxation's first steps, and DFT finished it. No distortion of lower symmetry was looked for, except any that an order of spins or orbitals brings, so the crystal may be unstable against one.", "The hull is built from a list of measured and predicted phases of these elements, in the same method. Most of those were relaxed by a learned potential and then loosely by DFT, which in a few left the potential's cell as it was.", "A label such as Se1 counts that element's sites, in the structure's order.", "The formation energy is relative to fcc Ca, hcp Mg and trigonal Se.", "Our list of phases has no other structure of this formula, so none was compared.", "The gap in r²SCAN is typically 20 to 30% too narrow, by our tests."], "structure": {"cell": {"a": 3.962, "b": 5.699, "c": 11.921}, "sites": [["Ca", "2a", 0, 0, 0], ["Mg", "4i", 0, 0, 0.333], ["Se", "2d", 0.5, 0, 0.5], ["Se", "4j", 0.5, 0, 0.1786]], "relaxed_in": "r²SCAN", "before_relaxation": {"source": "a calculated one from the Alexandria database", "space_group": "Immm", "cell": {"a": 3.988, "b": 5.732, "c": 11.992}, "sites": [["Ca", "2a", 0, 0, 0], ["Mg", "4i", 0, 0, 0.333], ["Se", "2d", 0.5, 0, 0.5], ["Se", "4j", 0.5, 0, 0.1788]]}}, "values": {"formation_energy_eV_per_atom": -1.718, "energy_above_hull_meV_per_atom": 38, "cohesive_energy_eV_per_atom": 3.9, "band_gap_eV": 2.94, "gap_is_direct": false, "least_direct_gap_eV": 2.97, "density_g_per_cm3": 4.02, "volume_Å3_per_atom": 22.43, "magnetic_order": "none", "dimensions_of_bonding": 3, "is_polar": false, "nearest_neighbours_Å": {"Mg–Se": 2.7, "Ca–Se": 2.85}, "neighbours": {"Ca": "6 Se (2 at 2.85 and 4 at 2.91 Å) [CaSe₆ octahedron, angles 86 to 94°]", "Mg": "6 Se (2 at 2.70, 2 at 2.81 and 2 at 2.85 Å) [MgSe₆ octahedron, angles 88 to 94°]", "Se1": "4 Mg at 2.81 Å and 2 Ca at 2.85 Å", "Se2": "4 Mg (2 at 2.70 and 2 at 2.85 Å) and 2 Ca at 2.91 Å"}, "shortest_distances_of_other_pairs_Å": {"Ca–Ca": 3.96, "Mg–Mg": 3.96, "Ca–Mg": 3.97}, "lowest_mixture_of_other_formulas": [{"formula": "MgSe", "space_group": "P6_3mc", "share_of_atoms": 0.667, "formation_energy_eV_per_atom": -1.473, "structure_is_from": "the Materials Project"}, {"formula": "CaSe", "space_group": "Fm-3m", "share_of_atoms": 0.333, "formation_energy_eV_per_atom": -2.324, "structure_is_from": "the Materials Project"}], "energy_above_that_mixture_meV_per_atom": 38}, "notes_on_the_results": {"notes": ["Through its 6 Se, Ca shares edges with 2 Ca and 10 Mg, and corners with 2 Ca (Ca–Se–Ca 180°) and 4 Mg. Through its 6 Se, Mg shares edges with 5 Ca and 7 Mg, and corners with 2 Ca and 4 Mg (Mg–Se–Mg 174 to 180°).", "The MgSe in the mixture lies 11 meV per atom below a measured form, which is in space group Fm-3m (COD 9008673).", "No moments survive from a start with parallel spins.", "The band gap is indirect, from Γ to the zone-boundary point k = (0.5, 0, 0.5). The least direct gap lies at Γ. Here k is in the reciprocal axes of the conventional cell."]}, "run_times": {"relaxation_and_ground_state": ["The learned potential PET-MAD, first guess at the structure, which DFT may not use (6 atoms): 15 s on 4 vCPUs (AMD EPYC).", "r²SCAN single point, 2 runs (6 atoms): 8 s (64 k-points, spin-polarised) and 10 s (320 k-points) on 4 vCPUs (AMD EPYC).", "r²SCAN relaxation (6 atoms, 64 k-points, 4 steps): 8 s on 4 vCPUs (AMD EPYC).", "r²SCAN single point with band energies, 3 runs (6 atoms, 64 k-points): from 7 s (bands at 19 k-points) to 13 s (bands at 96 k-points) on 4 vCPUs (AMD EPYC), summing to 28 s.", "Together these used 4.6 vCPU-minutes."]}}